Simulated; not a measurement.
{"material": "amorphous Sn₇₇Zr₂₃ oxide", "nominal_atomic_percent": {"O": 66.67, "Sn": 25.67, "Zr": 7.67}, "how_its_cells_were_made": "The learned potential PET-MAD-S 1.6 cooled 6 melts of about 102 atoms (starting temperature 3400 to 3700 K) at 75 to 230 K/ps, with its pressure corrected to DFT's, to 45% of their starting temperature, and then to 300 K in a few ps. VASP, in r²SCAN+rVV10 without spin, then relaxed each glass's atoms and volume at 0 K. Springs kept the hot anions from pairing. So fast a quench leaves more disorder than a real glass has, and the composition may really crystallise or unmix.", "cell": "Number 2 of 6. One cell's values scatter about the glass's.", "atoms_in_the_cell": {"O": 68, "Sn": 26, "Zr": 8}, "structure": {"method": "A learned potential's quench, last relaxed in r²SCAN+rVV10 by our DFT code.", "cubic_cell_side_angstrom": 10.942, "positions_angstrom": {"O": [[2.26, 6.57, 3.32], [3.0, 4.38, 7.31], [9.75, 2.65, 7.12], [9.78, 4.38, 3.53], [9.36, 7.59, 0.07], [6.8, 6.09, 0.36], [1.16, 0.69, 9.85], [7.26, 1.5, 7.51], [7.84, 4.28, 9.18], [7.41, 1.04, 10.85], [2.12, 3.6, 3.64], [2.41, 7.24, 0.27], [7.93, 7.54, 2.84], [3.35, 9.46, 2.68], [0.17, 1.95, 4.43], [7.7, 6.91, 8.75], [5.86, 3.88, 6.91], [5.78, 2.73, 9.6], [0.43, 8.96, 9.39], [0.34, 10.58, 6.86], [0.27, 3.22, 9.1], [10.28, 6.78, 2.87], [5.8, 8.67, 1.36], [0.07, 7.24, 6.83], [10.15, 9.21, 3.99], [5.04, 4.0, 1.7], [10.57, 5.05, 0.62], [4.38, 10.04, 5.27], [2.24, 0.42, 4.5], [1.81, 1.84, 6.97], [9.8, 10.18, 0.46], [4.23, 4.63, 4.6], [4.36, 6.57, 1.82], [6.89, 5.28, 3.65], [0.77, 4.34, 5.98], [9.23, 0.55, 5.29], [6.53, 10.11, 7.95], [6.02, 2.0, 3.97], [3.99, 2.0, 5.4], [4.67, 5.03, 9.64], [8.98, 8.94, 7.66], [7.84, 7.43, 5.56], [0.45, 2.5, 1.23], [2.82, 10.1, 8.0], [9.4, 0.3, 8.67], [1.78, 5.21, 9.57], [4.34, 1.28, 8.04], [9.19, 5.31, 5.95], [5.07, 7.61, 4.2], [10.02, 5.81, 8.66], [0.65, 8.5, 1.53], [5.88, 0.14, 2.53], [2.77, 9.99, 0.08], [8.14, 10.18, 2.38], [1.8, 8.93, 5.5], [8.16, 4.06, 0.73], [0.6, 0.08, 2.5], [2.3, 7.07, 7.95], [7.44, 9.26, 10.24], [2.12, 4.76, 1.27], [3.08, 2.57, 9.99], [4.6, 7.97, 9.95], [7.92, 3.17, 5.4], [8.79, 1.95, 2.7], [5.04, 10.84, 10.35], [3.27, 1.5, 2.14], [7.13, 10.22, 5.3], [5.37, 7.73, 7.21]], "Sn": [[8.74, 6.15, 4.1], [6.25, 6.82, 2.21], [0.14, 1.41, 8.18], [0.94, 6.47, 1.62], [7.82, 3.4, 7.46], [8.32, 10.75, 6.94], [10.02, 3.39, 5.27], [1.23, 8.8, 7.54], [9.66, 3.43, 1.78], [6.05, 8.61, 5.61], [9.42, 9.26, 9.67], [3.84, 8.52, 0.95], [4.33, 3.4, 8.4], [1.42, 3.57, 10.67], [9.01, 6.97, 7.18], [3.19, 0.38, 6.42], [3.21, 0.47, 9.65], [2.55, 3.42, 5.61], [3.12, 8.24, 4.21], [6.77, 10.39, 0.88], [1.49, 1.82, 2.91], [6.35, 0.84, 9.17], [3.51, 4.9, 2.71], [6.03, 3.78, 4.84], [3.31, 6.49, 9.57], [6.26, 8.29, 8.89]], "Zr": [[6.17, 4.12, 0.12], [9.57, 8.7, 2.15], [0.85, 5.44, 7.76], [0.83, 10.32, 0.62], [8.81, 5.75, 10.37], [7.69, 0.72, 3.72], [4.32, 0.66, 3.58], [0.2, 10.65, 4.77]]}}, "density": {"method": "The volume that VASP's r²SCAN+rVV10 gave after the learned potential's quench.", "known_error": "It was 4% from the measured density (root mean square) in 45 oxide glasses and dense films.", "g_per_cm3": 6.22}, "thermal_conductivity": {"method": "Calculated by the harmonic theory of Allen and Feldman, in r²SCAN+rVV10 without spin, by our plane-wave PAW DFT code. That relaxed the cell's atoms again at its volume, to 0.003 eV/Å, and found its force constants by perturbation theory, at 500 eV and Γ. They were interpolated to 4×4×4 wavevectors, with the long-ranged forces of the Born charges. A mode's diffusivity sums its couplings to the others by the heat flux, and we gave that sum's delta function a Gaussian's standard deviation of 1.1 meV, which is four spacings of the lower half of the modes. The modes have Bose–Einstein statistics, and the structure is frozen at every temperature. Anharmonicity, the long free paths of sound waves, any electrons' heat and a film's interfaces are left out.", "known_error": "It usually reads low, and it failed its check on films. For about 55 bulk oxide glasses at room temperature, it gave a median 0.8 of the measured value, and 0.65 to 1.1 for eight in ten. About a quarter of those were measured as diffusivities, which we multiplied by our own heat capacities. For 19 oxide and nitride films the median was 0.8 too, but that range was 0.5 to 1.6, and it predicted the changes between one laboratory's films no better than assuming none. In–Zn and In–Ga–Zn oxides read 0.45 to 0.75, and no oxide of Hf or Zr could be checked. Other temperatures are nearly unchecked, and the cold values can be much lower still, as Si₃N₄'s was at 100 K.", "at_300_k_w_per_m_k": 0.883, "along_x_y_and_z_at_300_k_w_per_m_k": [0.962, 0.821, 0.866], "by_temperature_w_per_m_k": {"100 K": 0.458, "150 K": 0.624, "200 K": 0.741, "250 K": 0.824, "300 K": 0.883, "400 K": 0.956, "500 K": 0.996, "600 K": 1.02}}, "dielectric_response": {"method": "Perturbation theory in r²SCAN+rVV10 by our DFT code, on a shifted 2×2×2 mesh, with the ions' part from the harmonic modes at Γ. One soft mode can dominate that part in a cell.", "known_error": "These weren't themselves checked against measurements. In 356 oxide cells both constants were a median 2% above those of a method in VASP, whose static constant erred by about 25% against measured oxides. That one was 1.6 to 1.8 times too high for five of nine films with much La or Zr, and only 0.4 to 0.6 of the four highest measured constants, those of Nb₂O₅, SrTa₂O₆, LaLuO₃ and a bismuth borate.", "electronic_dielectric_constant": 4.32, "static_dielectric_constant": 15.7, "mean_born_charges_e": {"O": -2.19, "Sn": 4.17, "Zr": 5.06}}, "notes_on_the_results": {"remarks": ["2 of the 6 melts showed Bragg peaks at first, and ended amorphous only when cooled again, faster."]}, "run_times": ["r²SCAN+rVV10 relaxation, perturbation theory with a field and Allen–Feldman sums in our DFT code (102 atoms): 679 s on 16 vCPUs (AMD EPYC)."]}